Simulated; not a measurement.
{"material": "HfO2 with Sn on 6.25% of the cation sites, stress-free", "wanted": "its permittivity, stiffness and piezoelectric constants", "series": ["HfO2 with 2 X on cation sites, in a cell of 32 formula units, stress-free: the element X changes", "Fluorite oxides with 2 Sn on cation sites, in a cell of 32 formula units, stress-free: the host changes", "HfO2 with n Sn on cation sites, in a cell of 32 formula units, stress-free: the number n changes"], "method": "Plane-wave PAW DFT in our DFT code, at 0 K, in a neutral periodic cell of 32 formula units, Hf30Sn2O64, with a smooth cutoff centred at 570 eV (510 in HSE06). Structures were searched with the learned potential PET-MAD, and relaxed on the forces of r²SCAN+rVV10. The cations are in one fixed quasi-random arrangement. The search for the tetragonal phase leans against forms in which Hf and Zr lose their eighth bond, so such a form can lie lower. The cell's edges are relaxed and its angles held, but for the monoclinic one. Values in r²SCAN, PBEsol, LDA and HSE06 are each relaxed again in that functional, on its own lattice. Gaps are between the last filled and the first empty level on four k-points that include Γ, after a search for lower electronic states. Optical permittivities and Born charges are by perturbation theory, on k-points that our DFT code refines. The ions' harmonic response, the stiffness and the Berry phases are by finite differences on the k-point (¼, ¼, ¼), and in HSE06 on those four points.", "definitions": "Permittivities are relative and at fixed strain, stiffnesses are at fixed field, and piezoelectric constants are the proper ones. All are those of one domain, with no part from moving walls, hopping defects or a change of phase. Axes 1, 2 and 3 are x, y and z, which lie along or near each cell's a, b and c. In the polar phase a is the long axis, and c points along the polarisation as counted from the fluorite structure. The tetragonal phase has a cell like the fluorite's, and its fourfold axis is that of its largest shift, which is usually a. d33f is along c, with the plane across it clamped. A mean is a third of the trace. The effective polar frequency is that at which one vibration with all the Born charges' strength would give the ions' part of the permittivity. The shifts are means along axis 3, for a field or a strain along it, and linearity is tested only there. Coordinations are Hoppe's effective ones.", "known_errors": ["Mean errors of r²SCAN+rVV10 against measurements at room temperature, with marks that were set beforehand: monoclinic and polar fluorites' static permittivity, 17% on 4 values (mark 25%); bulk yttria-stabilised zirconia's static permittivity, 21% on 4 values (mark 20%) and 44% on 1 change with doping, which misses; doped tetragonal and cubic films' static permittivity, 41% on 6 values (mark 25%), which misses; yttria-stabilised zirconia's optical permittivity, 9% on 1 value (mark 10%).", "For HfO2 and its alloys alone, the sizes were off by these amounts: static permittivity −31 to +145% (8 values).", "For ZrO2 and its alloys alone, the sizes were off by these amounts: static permittivity −11 to +27% (6 values); optical permittivity +9% (1 value).", "Laboratories differ by up to about half on these permittivities. Stiffnesses, piezoelectric constants, strained films and uncompensated vacancies weren't checked against measurements.", "Against denser k-meshes, in one or two doped cells, the semilocal permittivities, stiffnesses and e33 moved by 0.2% at most, and the shears' e by under 2%, but the one k-point splits tetragonal HfO2's two equal principal values by up to 6%.", "In 16 polar cells VASP, along our DFT code's patterns of shifts, differed on average by 2.9% in the ions' part of ε33, 3.7% in e33 and 0.6% in C33.", "In 3 doped hafnias, the standard deviation between two or three quasi-random arrangements was 0 to 2% in the monoclinic phase's mean static permittivity, 1 to 5% in the polar one's, 18 to 39% in the tetragonal one's and 7 to 43% in e33.", "In 5 doped zirconias, the standard deviation between two or three quasi-random arrangements was 0 to 1% in the monoclinic phase's mean static permittivity, 1 to 10% in the polar one's, 2 to 7% in the tetragonal one's and 3 to 32% in e33."], "doubts": ["Some of these results are doubtful; see the notes after them."], "phases": {"polar orthorhombic (Pca2₁)": {"mean_static_permittivity": {"r²SCAN+rVV10": 20.9, "r²SCAN": 21.7, "PBEsol": 22.2, "LDA": 21.0, "HSE06": 21.1}, "static_permittivity_11_22_33": {"r²SCAN+rVV10": [18.4, 22.4, 21.7], "r²SCAN": [18.9, 23.5, 22.9], "PBEsol": [19.6, 24.3, 22.7], "LDA": [18.7, 23.0, 21.2], "HSE06": [18.1, 22.6, 22.6]}, "mean_optical_permittivity": {"r²SCAN+rVV10": 4.73, "r²SCAN": 4.7, "PBEsol": 5.14, "LDA": 5.16, "HSE06": 4.41}, "e33_C_per_m2": {"r²SCAN+rVV10": -1.6, "r²SCAN": -1.62, "PBEsol": -1.53, "LDA": -1.59, "HSE06": -1.76}, "e31_C_per_m2": {"r²SCAN+rVV10": -1.98, "r²SCAN": -2.5, "PBEsol": -1.94, "LDA": -1.54, "HSE06": -2.74}, "e32_C_per_m2": {"r²SCAN+rVV10": -1.55, "r²SCAN": -1.66, "PBEsol": -1.5, "LDA": -1.41, "HSE06": -1.71}, "e15_C_per_m2": {"r²SCAN+rVV10": -0.31, "r²SCAN": -0.42, "PBEsol": -0.3, "LDA": -0.21, "HSE06": -0.46}, "e24_C_per_m2": {"r²SCAN+rVV10": 0.56, "r²SCAN": 0.52, "PBEsol": 0.6, "LDA": 0.64, "HSE06": 0.43}, "d33_pm_per_V": {"r²SCAN+rVV10": -2.5, "r²SCAN": -2.3, "PBEsol": -2.4, "LDA": -2.7, "HSE06": -2.7}, "d31_pm_per_V": {"r²SCAN+rVV10": -3.9, "r²SCAN": -6.3, "PBEsol": -4.0, "LDA": -2.3, "HSE06": -7.8}, "d32_pm_per_V": {"r²SCAN+rVV10": -1.6, "r²SCAN": -1.4, "PBEsol": -1.6, "LDA": -1.6, "HSE06": -1.2}, "d15_pm_per_V": {"r²SCAN+rVV10": -3.4, "r²SCAN": -4.9, "PBEsol": -3.5, "LDA": -2.1, "HSE06": -5.8}, "d24_pm_per_V": {"r²SCAN+rVV10": 5.6, "r²SCAN": 5.4, "PBEsol": 6.6, "LDA": 6.7, "HSE06": 4.3}, "d33f_pm_per_V": {"r²SCAN+rVV10": -4.01, "r²SCAN": -4.08, "PBEsol": -4.01, "LDA": -3.99, "HSE06": -4.45}, "C11_C22_C33_GPa": {"r²SCAN+rVV10": [382, 413, 401], "r²SCAN": [339, 408, 399], "PBEsol": [364, 393, 383], "LDA": [411, 414, 399], "HSE06": [314, 411, 399]}, "C23_C13_C12_GPa": {"r²SCAN+rVV10": [130, 105, 147], "r²SCAN": [126, 87, 129], "PBEsol": [127, 105, 143], "LDA": [138, 125, 165], "HSE06": [123, 74, 118]}, "C44_C55_C66_GPa": {"r²SCAN+rVV10": [98, 94, 139], "r²SCAN": [96, 85, 132], "PBEsol": [91, 86, 130], "LDA": [96, 97, 141], "HSE06": [98, 80, 130]}, "Hill_bulk_and_shear_moduli_GPa": {"r²SCAN+rVV10": [217, 118], "r²SCAN": [202, 114], "PBEsol": [209, 111], "LDA": [231, 118], "HSE06": [192, 113]}, "gap_eV": {"r²SCAN+rVV10": 4.47, "r²SCAN": 4.45, "PBEsol": 3.75, "LDA": 3.81, "HSE06": 5.62}, "lattice_constants_A": {"r²SCAN+rVV10": [5.235, 5.015, 5.046], "r²SCAN": [5.255, 5.027, 5.062], "PBEsol": [5.234, 5.017, 5.045], "LDA": [5.186, 4.977, 5.001], "HSE06": [5.256, 5.03, 5.064]}, "what_explains_them_in_r²SCAN+rVV10": {"volume_per_cation_site_A3": 33.12, "density_g_per_cm3": 10.366, "by_element": {"Sn": {"coordination": 6.6, "bond_A": 2.117, "bader_charge_e": 2.6, "mean_born_charge_e": 4.55, "shift_against_O_pm_per_MV_per_cm": 0.76, "shift_against_O_pm_per_percent_of_strain": -1.5}, "Hf": {"coordination": 6.8, "bond_A": 2.131, "bader_charge_e": 2.73, "mean_born_charge_e": 5.19, "shift_against_O_pm_per_MV_per_cm": 0.68, "shift_against_O_pm_per_percent_of_strain": -1.09}, "O": {"coordination": 3.4, "bond_A": 2.129, "bader_charge_e": -1.36, "mean_born_charge_e": -2.58}}, "largest_shear_stress_that_the_held_shape_leaves_GPa": 0.4, "anions'_mean_polar_shift_A": 0.281, "effective_polar_frequency_per_cm": 310, "ions'_part_of_the_permittivity_33": {"linear": 17.1, "between fields of ±1 MV/cm": 17.1}, "with_the_ions_clamped": {"e33_C_per_m2": 0.6, "C33_GPa": 453}, "ions'_part_of_e33_C_per_m2": {"linear": -2.21, "between strains of ±0.5%": -2.21}}}, "tetragonal (P4₂/nmc)": {"mean_static_permittivity": {"r²SCAN+rVV10": 93.9, "r²SCAN": 31.4, "PBEsol": 89.6, "LDA": 66.0, "HSE06": 29.9}, "static_permittivity's_principal_values": {"r²SCAN+rVV10": [17.4, 86.3, 177.9], "r²SCAN": [16.8, 25.9, 51.7], "PBEsol": [18.9, 75.8, 174.3], "LDA": [23.7, 78.6, 95.6], "HSE06": [17.9, 32.9, 39.0]}, "mean_optical_permittivity": {"r²SCAN+rVV10": 4.71, "r²SCAN": 4.63, "PBEsol": 5.13, "LDA": 5.21, "HSE06": 4.39}, "Hill_bulk_and_shear_moduli_GPa": {"r²SCAN+rVV10": [165, 50]}, "gap_eV": {"r²SCAN+rVV10": 4.77, "r²SCAN": 4.71, "PBEsol": 4.05, "LDA": 4.09, "HSE06": 5.79}, "lattice_constants_A": {"r²SCAN+rVV10": [5.204, 5.057, 5.056], "r²SCAN": [5.248, 5.096, 5.07], "PBEsol": [5.199, 5.058, 5.056], "LDA": [5.115, 5.006, 5.009], "HSE06": [5.221, 5.072, 5.085]}, "share_of_Hf_and_Zr_with_eight_bonds_of_those_that_vacancies_allow": {"r²SCAN+rVV10": 0.87, "r²SCAN": 0.27, "PBEsol": 0.8, "LDA": 1.0, "HSE06": 0.4}, "what_explains_them_in_r²SCAN+rVV10": {"volume_per_cation_site_A3": 33.26, "density_g_per_cm3": 10.321, "by_element": {"Sn": {"coordination": 5.6, "bond_A": 2.054, "bader_charge_e": 2.6, "mean_born_charge_e": 4.36, "shift_against_O_pm_per_MV_per_cm": 23.99}, "Hf": {"coordination": 6.4, "bond_A": 2.129, "bader_charge_e": 2.74, "mean_born_charge_e": 5.24, "shift_against_O_pm_per_MV_per_cm": 28.85}, "O": {"coordination": 3.2, "bond_A": 2.125, "bader_charge_e": -1.36, "mean_born_charge_e": -2.59}}, "largest_shear_stress_that_the_held_shape_leaves_GPa": 1.3, "anions'_mean_tetragonal_shift_along_a_b_c_A": [0.29, 0.0, 0.02], "effective_polar_frequency_per_cm": 131, "ions'_part_of_the_permittivity_33": {"linear": 87.2, "between fields of ±1 MV/cm": 641.6}}}, "monoclinic (P2₁/c)": {"mean_static_permittivity": {"r²SCAN+rVV10": 17.2, "r²SCAN": 17.6, "PBEsol": 18.1, "LDA": 17.3, "HSE06": 17.1}, "static_permittivity's_principal_values": {"r²SCAN+rVV10": [14.1, 17.9, 19.5], "r²SCAN": [14.5, 18.2, 20.1], "PBEsol": [14.9, 18.7, 20.7], "LDA": [14.2, 17.9, 19.8], "HSE06": [14.3, 17.6, 19.4]}, "mean_optical_permittivity": {"r²SCAN+rVV10": 4.57, "r²SCAN": 4.54, "PBEsol": 4.95, "LDA": 4.98, "HSE06": 4.26}, "Hill_bulk_and_shear_moduli_GPa": {"r²SCAN+rVV10": [188, 100]}, "gap_eV": {"r²SCAN+rVV10": 4.28, "r²SCAN": 4.26, "PBEsol": 3.58, "LDA": 3.63, "HSE06": 5.38}, "lattice_constants_A": {"r²SCAN+rVV10": [5.27, 5.092, 5.176], "r²SCAN": [5.305, 5.115, 5.172], "PBEsol": [5.28, 5.099, 5.171], "LDA": [5.221, 5.05, 5.138], "HSE06": [5.314, 5.127, 5.162]}, "what_explains_them_in_r²SCAN+rVV10": {"angles_deg": [90.0, 90.0, 99.1], "volume_per_cation_site_A3": 34.28, "density_g_per_cm3": 10.015, "by_element": {"Sn": {"coordination": 6.5, "bond_A": 2.111, "bader_charge_e": 2.61, "mean_born_charge_e": 4.54, "shift_against_O_pm_per_MV_per_cm": 0.51}, "Hf": {"coordination": 6.7, "bond_A": 2.126, "bader_charge_e": 2.72, "mean_born_charge_e": 5.13, "shift_against_O_pm_per_MV_per_cm": 0.49}, "O": {"coordination": 3.4, "bond_A": 2.126, "bader_charge_e": -1.36, "mean_born_charge_e": -2.55}}, "effective_polar_frequency_per_cm": 345, "ions'_part_of_the_permittivity_33": {"linear": 13.2, "between fields of ±1 MV/cm": 13.2}}}}, "changes": {"from": "HfO2, stress-free", "the polar phase's mean static permittivity": {"r²SCAN+rVV10": 0.0, "r²SCAN": 0.1, "PBEsol": -0.1, "LDA": -0.1, "HSE06": 0.3, "methods_agree_on_the_sign": "too close to tell"}, "the polar phase's e33, in C/m²": {"r²SCAN+rVV10": -0.2, "r²SCAN": -0.35, "PBEsol": -0.19, "LDA": -0.12, "HSE06": -0.46, "methods_agree_on_the_sign": "yes"}, "the polar phase's d33 with its plane clamped, in pm/V": {"r²SCAN+rVV10": -0.59, "r²SCAN": -0.98, "PBEsol": -0.59, "LDA": -0.35, "HSE06": -1.34, "methods_agree_on_the_sign": "yes"}, "the tetragonal phase's mean static permittivity": {"r²SCAN+rVV10": 14.3, "r²SCAN": -90.7, "PBEsol": 4.2, "LDA": 9.8, "HSE06": -51.4, "methods_agree_on_the_sign": "no"}, "the monoclinic phase's mean static permittivity": {"r²SCAN+rVV10": -0.1, "r²SCAN": 0.0, "PBEsol": -0.1, "LDA": -0.2, "HSE06": 0.1, "methods_agree_on_the_sign": "too close to tell"}}, "r²SCAN+rVV10_structure_of_the_polar_phase": {"cell_A": [[10.47, 0.0, 0.0], [0.0, 10.031, 0.0], [0.0, 0.0, 10.091]], "fractional_positions": {"Sn": "0.9809 0.9934 0.9953; 0.7686 0.4937 0.7451", "Hf": "0.9836 0.9912 0.5009; 0.0156 0.7591 0.7504; 0.0172 0.7593 0.2501; 0.9830 0.4905 0.0007; 0.9855 0.4918 0.4985; 0.0167 0.2598 0.7495; 0.0160 0.2572 0.2502; 0.7644 0.9912 0.7495; 0.7672 0.9911 0.2496; 0.7341 0.7570 0.0003; 0.7331 0.7599 0.4994; 0.7669 0.4910 0.2512; 0.7329 0.2598 0.0001; 0.7342 0.2585 0.5003; 0.4845 0.9903 0.0004; 0.4836 0.9919 0.5003; 0.5152 0.7575 0.7495; 0.5166 0.7583 0.2503; 0.4839 0.4904 0.0008; 0.4836 0.4918 0.5006; 0.5156 0.2589 0.7514; 0.5167 0.2586 0.2511; 0.2663 0.9916 0.7513; 0.2663 0.9907 0.2501; 0.2339 0.7581 0.0016; 0.2337 0.7592 0.5009; 0.2659 0.4917 0.7507; 0.2662 0.4905 0.2499; 0.2340 0.2571 0.9998; 0.2341 0.2586 0.5000", "O": "0.8667 0.8561 0.8750; 0.8821 0.8542 0.6249; 0.8671 0.8543 0.3744; 0.8853 0.8559 0.1240; 0.9334 0.5894 0.8187; 0.8162 0.5898 0.5649; 0.9352 0.5884 0.3181; 0.8160 0.5890 0.0702; 0.8648 0.3562 0.8741; 0.8831 0.3562 0.6245; 0.8679 0.3538 0.3749; 0.8831 0.3541 0.1248; 0.9335 0.0904 0.8156; 0.8152 0.0886 0.5685; 0.9345 0.0884 0.3198; 0.8161 0.0892 0.0682; 0.6164 0.8920 0.8746; 0.6319 0.8961 0.6246; 0.6170 0.8957 0.3747; 0.6345 0.8937 0.1248; 0.6840 0.6592 0.8177; 0.5656 0.6617 0.5681; 0.6844 0.6609 0.3184; 0.5659 0.6601 0.0689; 0.6139 0.3922 0.8776; 0.6346 0.3965 0.6286; 0.6174 0.3949 0.3772; 0.6332 0.3950 0.1269; 0.6830 0.1593 0.8194; 0.5656 0.1630 0.5684; 0.6851 0.1610 0.3186; 0.5667 0.1596 0.0702; 0.3659 0.8545 0.8754; 0.3826 0.8553 0.6254; 0.3671 0.8548 0.3755; 0.3849 0.8545 0.1253; 0.4333 0.5889 0.8195; 0.3161 0.5898 0.5696; 0.4343 0.5885 0.3190; 0.3155 0.5882 0.0696; 0.3655 0.3548 0.8752; 0.3835 0.3556 0.6255; 0.3671 0.3549 0.3755; 0.3835 0.3537 0.1254; 0.4341 0.0886 0.8197; 0.3159 0.0893 0.5697; 0.4345 0.0893 0.3195; 0.3167 0.0882 0.0686; 0.1151 0.8965 0.8787; 0.1326 0.8955 0.6272; 0.1171 0.8950 0.3769; 0.1364 0.8914 0.1278; 0.1832 0.6624 0.8186; 0.0658 0.6613 0.5691; 0.1844 0.6600 0.3200; 0.0661 0.6590 0.0691; 0.1163 0.3955 0.8750; 0.1337 0.3956 0.6245; 0.1174 0.3943 0.3744; 0.1330 0.3920 0.1248; 0.1840 0.1615 0.8180; 0.0652 0.1618 0.5680; 0.1845 0.1603 0.3191; 0.0663 0.1581 0.0683"}}, "notes_on_the_results": {"doubts": ["In r²SCAN and HSE06 the tetragonal cell has distorted with the cell's own period, and only 27 to 40% of the Hf and Zr that could have eight bonds keep them. That can halve its permittivity. The other methods are in a less distorted form.", "The tetragonal phase's ions don't respond linearly to fields of ±1 MV/cm in r²SCAN+rVV10, so its linear values may hold only for much smaller ones.", "The methods disagree widely on the tetragonal phase's mean static permittivity: from 29.9 to 93.9."]}, "run_times": ["one phase's search with PET-MAD, and its r²SCAN+rVV10 relaxations in our DFT code, 3 runs (96 atoms): 221 to 1,006 s each on 4 vCPUs (AMD EPYC).", "one phase's search with PET-MAD, and its r²SCAN+rVV10 relaxations in our DFT code, 3 runs (96 atoms): 183 to 696 s each on 8 vCPUs (AMD EPYC).", "r²SCAN+rVV10 relaxations and responses to fields and strains, for 3 phases, in our DFT code (96 atoms): 2,968 s on 16 vCPUs (AMD EPYC).", "the phases relaxed again in r²SCAN, in our DFT code, with steps from PET-MAD (96 atoms): 148 s on 8 vCPUs (AMD EPYC).", "r²SCAN relaxations and responses to fields and strains, for 3 phases, in our DFT code (96 atoms): 1,592 s on 16 vCPUs (AMD EPYC).", "the phases relaxed again in PBEsol, in our DFT code, with steps from PET-MAD (96 atoms): 110 s on 8 vCPUs (AMD EPYC).", "PBEsol relaxations and responses to fields and strains, for 3 phases, in our DFT code (96 atoms): 1,848 s on 16 vCPUs (Intel Xeon).", "the phases relaxed again in LDA, in our DFT code, with steps from PET-MAD (96 atoms): 200 s on 8 vCPUs (AMD EPYC).", "LDA relaxations and responses to fields and strains, for 3 phases, in our DFT code (96 atoms): 1,220 s on 16 vCPUs (AMD EPYC).", "HSE06 relaxations and responses to fields and strains, for 3 phases, in our DFT code (96 atoms): 470 s on one H200."]}